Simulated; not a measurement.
{"formula": "Pt2AuTe3", "space_group": "P-3m1", "property": "Mössbauer parameters", "of": {"nucleus": "197Au"}, "method": {"name": "r²SCAN", "program": "dft", "known_error": "Those of linear gold(I) were 11 to 38% too small, and those of square-planar gold(III) up to 1.9 mm/s off, most of all where the measured one is near zero."}, "notes": ["Spin–orbit coupling is left out, which can move the gradients at and beside Pt, Au and Te. In our tests it moved some heavy elements' by next to nothing, and Bi's in Bi₂Se₃ by over half."], "values": {"sites": {"Au": {"isomer_shift_mm_per_s": null, "quadrupole_splitting_mm_per_s": -0.43, "Vzz_1e21_V_per_m2": -4.01, "asymmetry": 0, "Vzz_axis": "along c"}}}, "structure": {"cell": {"a": 7.928, "c": 5.223}, "sites": [["Pt", "1a", 0, 0, 0], ["Pt", "3e", 0.5, 0, 0], ["Au", "2d", "1/3", "2/3", 0.3259], ["Te", "6i", 0.1751, 0.8249, 0.7421]], "relaxed_in": "r²SCAN", "starting_structure": "a calculated one from the Alexandria database"}, "ground_state": {"method": "r²SCAN", "program": "dft", "energy_above_hull_meV_per_atom": 64, "magnetic_order": "none"}, "notes_on_the_results": {"notes": ["The parameters are for atoms at rest. Velocities are for the γ ray of 77.3 keV. The splitting has the sign of eQVzz, for the ground level's tabulated quadrupole moment Q of +547 mb (Stone, IAEA, INDC(NDS)-0833, 2021).", "At Au the isomer shift comes out as +0.19 mm/s.", "By Löwdin's projections in the DFT code, Au's d orbitals hold 9.76 electrons, and dxy + dx²−y² − (dxz + dyz)/2 − dz² is +0.02, with z along the axis of Vzz. These counts move charge from anions to cations, so they compare only between sites with like neighbours, and to about 0.03 electron. A positive imbalance makes Vzz more positive, but uneven p orbitals, which aren't counted, often outweigh it.", "The isomer shift is against a source in Pt, from the density at the nucleus by a straight line that is fitted to the measured shifts of 12 sites. It misses those by nearly a fifth of their range, so the shift isn't given as a value."]}, "run_times": {"this_property": ["r²SCAN single point with electric field gradients (12 atoms, 768 k-points): 2.8 min on 4 vCPUs (Intel Xeon).", "r²SCAN single point with electric field gradients on a coarser k-mesh as a check (12 atoms, 480 k-points): 1.7 min on 4 vCPUs (Intel Xeon).", "r²SCAN single point (12 atoms, 480 k-points): 13 s on 16 vCPUs (AMD EPYC).", "Together these used 22 vCPU-minutes."]}}